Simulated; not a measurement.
{"formula": "TaFe4Ru", "space_group": "F-43m", "property": "Mössbauer parameters", "of": {"nucleus": "99Ru"}, "method": {"name": "r²SCAN", "program": "dft", "known_error": "In our tests its isomer shifts missed 11 measured ones by 0.06 mm/s on average, of a range of 1.9."}, "notes": ["The parameters are for atoms at rest. Velocities are for the γ ray of 89.4 keV.", "The hyperfine field rests on the calculated magnetic order, leaves out its orbital and dipolar parts, which can be as large, and isn't given as a value. In our tests on two oxides, with parallel spins, it was 0.9 and 2.9 times the measured one.", "The isomer shift is against Ru metal, from the density at the nucleus by a straight line that is fitted to the measured shifts of 11 sites. Four of those are complex ions, which we calculated in salts of our own choice.", "The values leave out spin–orbit coupling.", "The remaining notes are on the crystal's structure and ground state.", "r²SCAN puts the magnetic metals Cr, Fe and Co too low in energy beside many of their compounds, so one that has been made can seem unstable, most of all where that element is among its competing phases.", "The magnetic orders were compared without spin–orbit coupling, which is strong on Ru, and can change which is lowest.", "r²SCAN can give a metal moments that are too large, or that the real one lacks, and can choose the wrong order."], "structure": {"cell": {"a": 6.791}, "sites": [["Ta", "4a", 0, 0, 0], ["Fe", "16e", 0.6248, 0.6248, 0.6248], ["Ru", "4c", 0.25, 0.25, 0.25]], "relaxed_in": "r²SCAN", "starting_structure": "a calculated one from the Alexandria database"}, "values": {"sites": {"Ru": {"isomer_shift_mm_per_s": -0.18, "quadrupole_coupling_mm_per_s": 0, "contact_hyperfine_field_T": null}}}, "ground_state": {"method": "r²SCAN", "program": "dft", "energy_above_hull_meV_per_atom": 80, "magnetic_order": "ferromagnetic"}, "notes_on_the_results": {"notes": ["At Ru the calculation gives a contact hyperfine field of −37.0 T, counted as positive along the crystal's net spin moment.", "By Löwdin's projections, Ru's d orbitals hold 7.36 electrons. These counts move charge from anions to cations, so they compare only between sites with like neighbours, and to about 0.03 electron."]}, "run_times": {"this_property": ["r²SCAN single point with electric field gradients (6 atoms, 17×17×17 k-mesh, spin-polarised): 32 s on 16 vCPUs (AMD EPYC).", "r²SCAN single point with electric field gradients (6 atoms, 13×13×13 k-mesh, spin-polarised): 63 s on 4 vCPUs (AMD EPYC).", "r²SCAN single point (6 atoms, 10×10×10 k-mesh, spin-polarised): 50 s on 4 vCPUs (AMD EPYC).", "Together these used 16 vCPU-minutes."]}}